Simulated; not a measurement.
{"formula": "Na3Tb2DyTe6", "space_group": "C2/m", "property": "relaxed structure and formation energy", "method": {"name": "r²SCAN+rVV10", "program": "our DFT code"}, "notes": ["A learned potential took the relaxation's first steps, and DFT finished it. No distortion of lower symmetry was looked for, except any that an order of spins or orbitals brings, so the crystal may be unstable against one.", "The values with spin–orbit coupling rest on a further run, with no atom moved. All the others leave it out. In our tests on six compounds, our DFT code and VASP differed by 0.01 eV per atom on average in the coupling's effect on the formation energy.", "The hull is built from a list of measured and predicted phases of these elements, in the same method. Most of those were relaxed by a learned potential and then loosely by DFT, which in a few left the potential's cell as it was.", "A label such as Na1 counts that element's sites, in the structure's order.", "The formation energy is relative to bcc Na, hcp Tb (taken without spin, though weak 5d moments would lower that metal by about 20 meV per atom in r²SCAN with 4f frozen), hcp Dy (taken without spin, though weak 5d moments would lower that metal by about 20 meV per atom in r²SCAN with 4f frozen) and trigonal Te.", "Our list of phases has no other structure of this formula, so none was compared.", "Tb and Dy are calculated as trivalent, with their 4f electrons held in the core, so those moments and levels are left out. Their PAW files are pslibrary's, regenerated with an added f projector that was set by agreement with VASP.", "Holding 4f in the core leaves false steps in formation energy from one lanthanide to the next. The energy above the hull mostly cancels these steps. A frozen 4f shell overstates the lanthanides' contraction. In our r²SCAN tests against measured cells, insulators' volumes were typically 2% too large with Pr or Nd and 1 to 2% too small with Dy to Tm, against 0.5% too large with Y, La or Lu.", "The gap in r²SCAN+rVV10 is typically 20 to 30% too narrow, by our tests.", "With spin–orbit coupling a gap in r²SCAN+rVV10 is usually too narrow, so it needn't be nearer the real one than the gap without.", "Its values with spin–orbit coupling are our DFT code's without it, plus the changes that VASP finds in r²SCAN, since our DFT code can't add it with our PAW files that hold 4f electrons in the core."], "structure": {"cell": {"a": 7.617, "b": 13.19, "c": 7.848, "beta": 108.87}, "sites": [["Na", "2a", 0, 0, 0], ["Na", "4g", 0, 0.333, 0], ["Tb", "4h", 0, 0.1666, 0.5], ["Dy", "2d", 0, 0.5, 0.5], ["Te", "4i", 0.2465, 0, 0.736], ["Te", "8j", 0.2448, 0.3339, 0.7359]], "relaxed_in": "r²SCAN+rVV10", "before_relaxation": {"source": "a calculated one from the Alexandria database", "space_group": "C2/m", "cell": {"a": 7.685, "b": 13.311, "c": 7.989, "beta": 108.71}, "sites": [["Na", "2a", 0, 0, 0], ["Na", "4g", 0, 0.3328, 0], ["Tb", "4h", 0, 0.1666, 0.5], ["Dy", "2d", 0, 0.5, 0.5], ["Te", "4i", 0.2453, 0, 0.7327], ["Te", "8j", 0.2437, 0.3338, 0.7326]]}}, "values": {"formation_energy_eV_per_atom": -1.573, "energy_above_hull_meV_per_atom": 0, "band_gap_eV": 1.42, "gap_is_direct": false, "least_direct_gap_eV": 2.04, "density_g_per_cm3": 5.85, "volume_Å3_per_atom": 31.09, "magnetic_order_without_4f_moments": "none", "formation_energy_with_spin_orbit_eV_per_atom": -1.558, "band_gap_with_spin_orbit_eV": 1.11, "least_direct_gap_with_spin_orbit_eV": 1.91, "dimensions_of_bonding": 3, "is_polar": false, "nearest_neighbours_Å": {"Dy–Te": 3.08, "Tb–Te": 3.09, "Na–Te": 3.2}, "neighbours": {"Na1": "6 Te (4 at 3.20 and 2 at 3.21 Å) [NaTe₆ octahedron, angles 86 to 94°]", "Na2": "6 Te (2 at 3.20 and 4 at 3.21 Å) [NaTe₆ octahedron, angles 86 to 94°]", "Tb": "6 Te at 3.09 Å [TbTe₆ octahedron]", "Dy": "6 Te at 3.08 Å [DyTe₆ octahedron]", "Te1": "1 Dy at 3.08 Å, 2 Tb at 3.09 Å and 3 Na at 3.21 Å", "Te2": "1 Dy at 3.08 Å, 2 Tb at 3.09 Å and 3 Na (2 at 3.20 and 1 at 3.21 Å)"}, "lowest_mixture_of_other_formulas": [{"formula": "NaTbTe2", "space_group": "R-3m", "share_of_atoms": 0.667, "formation_energy_eV_per_atom": -1.575, "structure_is_by_analogy": true}, {"formula": "NaDyTe2", "space_group": "R-3m", "share_of_atoms": 0.333, "formation_energy_eV_per_atom": -1.569, "structure_is_by_analogy": true}], "energy_above_that_mixture_meV_per_atom": 0}, "notes_on_the_results": {"notes": ["Through its 6 Te, each Na shares edges with 6 Na, 4 Tb and 2 Dy, and corners with 4 Tb and 2 Dy. Through its 6 Te, Tb shares edges with 6 Na, 3 Tb and 3 Dy, and corners with 6 Na. Through its 6 Te, Dy shares edges with 6 Na and 6 Tb, and corners with 6 Na.", "No moments survive from a start with parallel spins.", "The band gap is indirect, from Γ to the zone-boundary point k = (0, 1, 0). The least direct gap lies at a point near k = (0.01, 0.8, 0). Here k is in the reciprocal axes of the conventional cell.", "In VASP's r²SCAN, the gap with spin–orbit coupling is 1.15 eV, against 1.46 eV without it. Its band edges weren't searched for again with spin–orbit coupling, so its gap with that may be too wide."], "on_the_method": {"known_error": "On compounds with a large volume per atom in our tests, it missed measured formation enthalpies by 0.06 eV per atom and volumes by 1.7% on average. Its competing phases and elements may have used any of our builds. Put on one zero, their energies agreed within 0.13 meV per atom in nine of ten, but about one magnetic run in fifty ended in another state."}}, "run_times": {"relaxation_and_ground_state": ["The learned potential PET-OMat, first guess at the structure, which DFT may not use (12 atoms): 13 s on 4 vCPUs (AMD EPYC).", "Our DFT code, r²SCAN+rVV10 single point (12 atoms, 3×3×3 k-mesh, spin-polarised): 37 s on 4 vCPUs (Intel Xeon).", "Our DFT code, r²SCAN+rVV10 single point (12 atoms, 96 k-points): 11 s on 16 vCPUs (Intel Xeon).", "Our DFT code, r²SCAN+rVV10 relaxation (12 atoms, 3×3×3 k-mesh, 5 steps): 16 s on 16 vCPUs (Intel Xeon).", "Our DFT code, r²SCAN+rVV10 single point with band energies, 3 runs (12 atoms, 3×3×3 k-mesh): from 11 s (bands at 48 k-points) to 18 s (bands at 72 k-points) on 16 vCPUs (Intel Xeon), summing to 43 s."]}}